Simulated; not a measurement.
{"formula": "FeCr2SeS3", "space_group": "Cm", "property": "effective masses", "method": {"name": "r²SCAN without spin–orbit coupling or phonons, as the bare bands' conductivity masses, averaged over each edge's carriers at 300 K", "program": "The DFT code and BoltzTraP2 26.3.1", "known_error": "Our tests don't cover masses that fail their checks, or that are from a gap under 0.1 eV."}, "notes": ["Carrier masses, by BoltzTraP2 on the DFT code's bands in r²SCAN without spin–orbit coupling, whose gap is 0.07 eV. They are averaged over the carriers in all of a band edge's valleys at 300 K, with one relaxation time. Below, k is in the reciprocal axes of the conventional cell. The figures in these notes are only a guide, and aren't given as values.", "The remaining notes are on the crystal's structure and ground state.", "r²SCAN's large moments can open a gap in a chalcogenide or pnictide of Fe, Co or Ni that is really a metal, as FeSe is, though a real gap may also be over twice as wide.", "r²SCAN can choose the wrong magnetic order, or give one to a crystal that really has none."], "caution": "Some of these results are doubtful; see the notes after them.", "values": {"electron_mass_mₑ": null, "hole_mass_mₑ": null}, "structure": {"cell": {"a": 13.219, "b": 3.511, "c": 6.106, "beta": 119.39}, "sites": [["Fe", "2a", 0, 0, 0], ["Cr", "2a", 0.2519, 0, 0.2832], ["Cr", "2a", 0.7305, 0, 0.7312], ["Se", "2a", 0.365, 0, 0.0497], ["S", "2a", 0.1245, 0, 0.4559], ["S", "2a", 0.6291, 0, 0.9757], ["S", "2a", 0.8585, 0, 0.5576]], "relaxed_in": "r²SCAN", "starting_structure": "a calculated one from the Alexandria database"}, "ground_state": {"method": "r²SCAN", "program": "dft", "energy_above_hull_meV_per_atom": 33, "magnetic_order": "ferrimagnetic", "kind_of_order_is_decided_in_this_method": false}, "notes_on_the_results": {"notes": ["Electrons, whose edge lies at a point near k = (1, 0.19, −0.5): 1.20 mₑ at 7° from a, 1.46 along b and 1.74 at 7° from the normal to the ab plane, with a harmonic mean of 1.43. Their density-of-states mass, that of one band with both spins which would hold as many carriers as all their valleys do, is 1.36 mₑ. At the edge's own wavevector, the next band of its spin lies 1.02 eV higher. Among the states within 0.1 eV of the edge, that vertical distance falls to about 0.74 eV. The other spin's edge lies about 0.93 eV higher.", "Holes, whose edge lies at a point near k = (0, 0.23, 0): 1.15 mₑ at 29° from the normal to the ab plane, 1.36 along b and 2.02 at 11° from [10−1], with a harmonic mean of 1.43. Their density-of-states mass, that of one band with both spins which would hold as many carriers as all their valleys do, is 1.52 mₑ. At the edge's own wavevector, the next band of its spin lies 0.70 eV lower. Among the states within 0.1 eV of the edge, that vertical distance falls to about 0.53 eV. The other spin's edge lies about 0.27 eV lower.", "With a gap under 0.1 eV the masses are unsure, since a slight error in the levels could close it, or change a light mass greatly.", "The remaining notes are on the crystal's structure and ground state.", "Another structure of this formula, one from the Materials Project in space group Imm2, lies 31 meV per atom below the crystal.", "The magnetic order is undecided, since the lowest states are too close to rank with confidence.", "The gap depends on the order: in r²SCAN and on the same k-points, another state, with opposed spins and no net moment, has a gap of 0.50 eV."]}, "run_times": {"this_property": ["r²SCAN single point with band energies, 5 runs (7 atoms, 768 k-points, spin-polarised): from 44 s (bands at 255 k-points) to 58 s (bands at 320 k-points) on 16 vCPUs (AMD EPYC), summing to 4.3 min.", "BoltzTraP2, band interpolation and Boltzmann transport (7 atoms, 4 bands, 623 irreducible k-points): 8 s on 4 vCPUs (AMD EPYC).", "Together these used 69 vCPU-minutes."]}}